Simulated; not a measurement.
{"formula": "V4O3F9", "space_group": "P1", "property": "surface energy and band edges", "of": {"face": "(0 0 1)", "terminations": ["F, with F at 0.83 Å beneath it as cut", "F, with V at 1.16 Å beneath it as cut"]}, "method": {"name": "r²SCAN+U (U = 1 eV on V) on a slab", "program": "dft"}, "notes": ["The cut isn't flat, but goes round some atoms.", "The cut breaks 12.5 V–F (1.93 to 2.04 Å) bonds per nm², for the two new faces together.", "The slab's two sides differ, so its energy and stress are their means, and any pair of numbers is in the order of the terminations.", "With a U, the d or f electrons at a face may have several states, and no other was sought.", "The slab is bare and stoichiometric. A learned potential (PET-OMat) chose its cut.", "The remaining notes are on the crystal's structure and ground state.", "In our tests on five chlorides and bromides, the gap in r²SCAN with a U was up to 1.5 eV too narrow. We have tested no fluoride, whose gap may be several eV too narrow.", "r²SCAN+U can choose the wrong magnetic order, or give one to a crystal that really has none."], "caution": "Some of these results are doubtful; see the notes after them.", "values": {"mean_surface_energy_J_per_m2": null, "ionisation_energy_eV": null, "electron_affinity_eV": null}, "structure": {"cell": {"a": 5.168, "b": 5.282, "c": 8.854, "alpha": 74.16, "beta": 90.03, "gamma": 61.13}, "sites": [["V", "1a", 0, 0, 0], ["V", "1a", 0.2292, 0.4534, 0.748], ["V", "1a", 0.4824, 0.9823, 0.5044], ["V", "1a", 0.7366, 0.5056, 0.2629], ["O", "1a", 0.1441, 0.2164, 0.9248], ["O", "1a", 0.2711, 0.2501, 0.6298], ["O", "1a", 0.6928, 0.7151, 0.3772], ["F", "1a", 0.1657, 0.2303, 0.3263], ["F", "1a", 0.1883, 0.7216, 0.8801], ["F", "1a", 0.2972, 0.7485, 0.5872], ["F", "1a", 0.3136, 0.7106, 0.1774], ["F", "1a", 0.6481, 0.2365, 0.8367], ["F", "1a", 0.6731, 0.2127, 0.4256], ["F", "1a", 0.7763, 0.2222, 0.1374], ["F", "1a", 0.801, 0.7342, 0.6811], ["F", "1a", 0.8101, 0.7375, 0.079]], "relaxed_in": "r²SCAN+U (U = 1 eV on V)", "starting_structure": "a calculated one from the Materials Project", "slab": {"atoms": 48, "thickness_A": 25.2, "surface_cell": {"a": 5.28, "b": 5.32, "gamma": 58.4}}}, "ground_state": {"method": "r²SCAN+U", "program": "dft", "energy_above_hull_meV_per_atom": 1, "magnetic_order": "ferromagnetic", "kind_of_order_is_decided_in_this_method": false}, "notes_on_the_results": {"notes": ["Those differ slightly, which adds to the error of any difference between the runs, and can by itself fail a check.", "As cut, the slab has an electric field inside, from a polar cut or from charge that passes between its sides, and it wasn't relaxed. Another termination of this face needn't have one. Such a field tilts a slab's levels, and makes its energy depend on its thickness. So its figures are unreliable, and none is given as a value.", "The remaining notes are on the crystal's structure and ground state.", "The magnetic order is undecided, since the lowest states are too close to rank with confidence."], "on_the_method": {"known_error": "None applies, since it gives no value."}}, "run_times": {"this_property": ["The learned potential PET-OMat, first guess at the structure, which DFT may not use (16 atoms): 14 s on 4 vCPUs (Intel Xeon).", "The learned potential PET-OMat, screening and relaxations of candidate slabs, 7 runs (at most 96 atoms): from 2.1 min (1 face) to 16 min (14 faces) on 16 vCPUs, summing to 36 min.", "r²SCAN+U single point, 42 runs (spin-polarised): from 11 s (16 atoms, 48 k-points) to 33 min (80 atoms, 77 k-points, cell with vacuum) on 16 vCPUs, summing to 3.9 h.", "r²SCAN+U single point, 3 runs (spin-polarised, cell with vacuum): from 21 min (80 atoms, 77 k-points) to 54 min (160 atoms, 42 k-points) on 32 vCPUs (AMD EPYC), summing to 1.7 h.", "r²SCAN+U relaxation in a fixed cell, 15 runs (spin-polarised): from 27 s (16 atoms, 72 k-points, 6 steps) to 19 min (80 atoms, 35 k-points, cell with vacuum, 7 steps) on 16 vCPUs (AMD EPYC), summing to 80 min.", "r²SCAN+U single point with band energies, 2 runs (spin-polarised, cell with vacuum): 5.6 min (80 atoms, 24 k-points, bands at 29 k-points) and 12 min (160 atoms, 12 k-points, bands at 17 k-points) on 16 vCPUs (AMD EPYC).", "r²SCAN+U single point with band energies (16 atoms, 32 k-points, bands at 1 k-point, spin-polarised): 15 s on 4 vCPUs (Intel Xeon).", "HSE06 single point with band energies (16 atoms, 32 k-points, bands at 3 k-points, spin-polarised): 81 s on 16 vCPUs (AMD EPYC).", "HSE06 single point, unfinished (96 atoms, 4 k-points, spin-polarised, cell with vacuum): 5.0 h on 32 vCPUs (AMD EPYC).", "r²SCAN+U single point (80 atoms, 12 k-points, spin-polarised, cell with vacuum): 15 min on 16 vCPUs (AMD EPYC).", "HSE06 single point, 2 runs (48 atoms, spin-polarised, cell with vacuum): 2.4 h (8 k-points) and 6.2 h (12 k-points) on 16 vCPUs (AMD EPYC).", "Together these used 456 vCPU-hours.", "These runs were for 11 cuts of its faces together."]}}